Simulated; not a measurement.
{"formula": "La3Ni4Zn7", "space_group": "C2/m", "property": "relaxed structure and formation energy", "method": {"name": "r²SCAN", "program": "dft", "known_error": "On alloys and other crystals with few anions or none in our tests, it missed measured formation enthalpies by 0.05 eV per atom and volumes by 1.5% on average. Its competing phases and elements may have used any of our builds. Put on one zero, their energies agreed within 0.13 meV per atom in nine of ten, but about one magnetic run in fifty ended in another state."}, "notes": ["A learned potential took the relaxation's first steps, and DFT finished it. No distortion of lower symmetry was looked for, except any that an order of spins or orbitals brings, so the crystal may be unstable against one.", "The hull is built from a list of measured and predicted phases of these elements, in the same method. Most of those were relaxed by a learned potential and then loosely by DFT, which in a few left the potential's cell as it was.", "In our tests the cohesive energies of 22 transition metals missed by 0.4 eV per atom on average, and a compound carries its elements' errors in proportion.", "The states at the Fermi level are averaged over about 0.1 eV.", "A label such as La1 counts that element's sites, in the structure's order.", "The formation energy is relative to double hcp La, ferromagnetic fcc Ni and hcp Zn.", "Our list of phases has no other structure of this formula, so none was compared."], "structure": {"cell": {"a": 14.986, "b": 4.284, "c": 9.113, "beta": 123.12}, "sites": [["La", "2a", 0, 0, 0], ["La", "4i", 0.3021, 0, 0.2982], ["Ni", "4i", 0.1067, 0, 0.8243], ["Ni", "4i", 0.3253, 0, 0.694], ["Zn", "2c", 0, 0, 0.5], ["Zn", "4i", 0.1355, 0, 0.408], ["Zn", "4i", 0.3233, 0, 0.9825], ["Zn", "4i", 0.4946, 0, 0.7133]], "relaxed_in": "r²SCAN", "before_relaxation": {"source": "a calculated one from the Alexandria database", "space_group": "C2/m", "cell": {"a": 15.241, "b": 4.252, "c": 9.317, "beta": 123.3}, "sites": [["La", "2a", 0, 0, 0], ["La", "4i", 0.3027, 0, 0.2969], ["Ni", "4i", 0.1098, 0, 0.8243], ["Ni", "4i", 0.3316, 0, 0.7117], ["Zn", "2c", 0, 0, 0.5], ["Zn", "4i", 0.144, 0, 0.4132], ["Zn", "4i", 0.3246, 0, 0.9845], ["Zn", "4i", 0.4937, 0, 0.7085]]}}, "values": {"formation_energy_eV_per_atom": -0.323, "energy_above_hull_meV_per_atom": 66, "cohesive_energy_eV_per_atom": 3.23, "band_gap_eV": 0.0, "states_at_fermi_level_per_eV_per_atom": 0.59, "unenhanced_sommerfeld_coefficient_mJ_per_K2_per_mol_of_atoms": 1.38, "density_g_per_cm3": 7.52, "volume_Å3_per_atom": 17.5, "magnetic_order": "none", "dimensions_of_bonding": 3, "is_polar": false, "nearest_neighbours_Å": {"Ni–Zn": 2.45, "La–Ni": 2.81}, "neighbours": {"La1": "6 Ni (2 at 2.81 and 4 at 3.35 Å), 10 Zn (2 at 3.11, 4 at 3.34 and 4 at 3.35 Å) and 2 La at 3.80 Å", "La2": "4 Ni (2 at 2.90 and 2 at 3.06 Å), 10 Zn at 3.06 to 3.29 Å and 1 La at 3.80 Å [2 more Ni at 3.43 to 3.66 Å]", "Ni1": "7 Zn at 2.48 to 3.04 Å and 3 La (1 at 2.81 and 2 at 3.06 Å)", "Ni2": "5 Zn at 2.45 to 2.64 Å and 5 La (2 at 2.90, 2 at 3.35 and 1 at 3.43 Å)", "Zn1": "2 Ni at 2.48 Å, 6 Zn (2 at 2.59 and 4 at 2.92 Å) and 4 La at 3.29 Å", "Zn2": "3 Ni (2 at 2.53 and 1 at 2.60 Å), 3 Zn (1 at 2.59 and 2 at 2.69 Å) and 4 La (1 at 3.11, 2 at 3.15 and 1 at 3.16 Å) [1 more Ni at 3.04 Å]", "Zn3": "4 Ni (2 at 2.60, 1 at 2.64 and 1 at 2.74 Å), 3 Zn (1 at 2.62 and 2 at 3.21 Å) and 5 La (1 at 3.06, 2 at 3.07 and 2 at 3.34 Å)", "Zn4": "3 Ni (1 at 2.45 and 2 at 2.56 Å), 5 Zn (1 at 2.62, 2 at 2.69 and 2 at 2.92 Å) and 4 La (1 at 3.10, 1 at 3.27 and 2 at 3.35 Å)"}, "shortest_distances_of_other_pairs_Å": {"Ni–Ni": 3.67}, "lowest_mixture_of_other_formulas": [{"formula": "LaNiZn2", "space_group": "Cmcm", "share_of_atoms": 0.571, "formation_energy_eV_per_atom": -0.406, "structure_is_by_analogy": true}, {"formula": "LaNi2Zn3", "space_group": "P6/mmm", "share_of_atoms": 0.429, "formation_energy_eV_per_atom": -0.367, "structure_is_by_analogy": true}], "energy_above_that_mixture_meV_per_atom": 66}, "notes_on_the_results": {"notes": ["The relaxed crystal is itself among the listed phases, one from Alexandria.", "No lower state came from starting with parallel or opposed spins."]}, "run_times": {"relaxation_and_ground_state": ["The learned potential PET-OMat, first guess at the structure, which DFT may not use (14 atoms): 11 s on 4 vCPUs (AMD EPYC).", "r²SCAN single point, 4 runs (14 atoms): from 10 s (144 k-points, light settings) to 30 s (48 k-points, spin-polarised) on 4 vCPUs, summing to 87 s.", "r²SCAN single point, 9 runs: from 8 s (14 atoms, 135 k-points, spin-polarised, light settings) to 44 s (28 atoms, 72 k-points, spin-polarised, light settings) on 16 vCPUs, summing to 2.9 min.", "r²SCAN relaxation (14 atoms, 160 k-points, 6 steps): 27 s on 16 vCPUs (Intel Xeon).", "r²SCAN single point with band energies (14 atoms, 200 k-points, bands at 270 k-points): 16 s on 16 vCPUs (AMD EPYC).", "Together these used 64 vCPU-minutes."]}}